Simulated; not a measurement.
{"formula": "V2Mn4Al3", "space_group": "P-3m1", "property": "orbital make-up of the electronic states", "method": {"name": "r²SCAN, with Löwdin's projections of the states", "program": "our DFT code", "known_error": "In our tests on 61 crystals, our DFT code and VASP agreed within 0.05 eV on a centre and 1 point on a share nine times in ten, but another choice of orbitals often changes a share by 10 to 60% of itself, and typically moves a centre by 0.1 eV, or by 0.3 for an early metal's d and 0.7 for a metal's p."}, "notes": ["Our DFT code projects the states on free atoms' orbitals, made orthogonal by Löwdin's method, and our own script averages over energy, so counts and shares are approximate.", "A shell's centre is the mean energy of the middle 80% of its filled states, over all its element's atoms, and its marks are the means around their 10% and 90% points. Its count includes its share of the bonds, so a formally empty shell has one too.", "Energies are from the Fermi level, and states are counted down to −12 eV, or −17 for V 3d and Al 3p. A shell may have gaps between its marks, so its centre is a mean and needn't be a level. Weight in a distant band can pull a mark far out, and the centre too.", "Densities of states are of both spins, and are converged to about 5%, except beside narrow peaks and in dips. Those at the Fermi level are averaged over about 0.1 eV, so beside a steep edge they take in its tail.", "The rest of the states lies in shells that aren't named, such as most elements' outer s, or in no orbital, as between the atoms. Most metals' empty p shells aren't projected on, so their neighbours' counts and shares take in part of that weight.", "The remaining notes are on the crystal's structure and ground state.", "r²SCAN can give a metal moments that are too large, or that the real one lacks, and can choose the wrong order.", "r²SCAN's large moments on Mn made several metals' volumes over 5% too large in our tests."], "structure": {"cell": {"a": 4.28, "c": 7.915}, "sites": [["V", "2d", "1/3", "2/3", 0.2193], ["Mn", "2c", 0, 0, 0.3337], ["Mn", "2d", "1/3", "2/3", 0.8914], ["Al", "1a", 0, 0, 0], ["Al", "2d", "1/3", "2/3", 0.5671]], "relaxed_in": "r²SCAN", "starting_structure": "a calculated one from the Alexandria database"}, "values": {"filled_shells": {"V 3d": {"electrons_per_atom": 3.9, "centre_eV": -1.99, "lower_mark_eV": -4.0, "upper_mark_eV": -0.8}, "Mn 3d": {"electrons_per_atom": 5.7, "centre_eV": -2.82, "lower_mark_eV": -4.3, "upper_mark_eV": -1.1}, "Al 3p": {"electrons_per_atom": 2.7, "centre_eV": -3.53, "lower_mark_eV": -6.7, "upper_mark_eV": -0.9}}, "states_at_the_fermi_level_per_eV_per_atom": 0.44, "mean_states_per_eV_per_atom_in_ranges_from_the_fermi_level": {"−1.5 to 0 eV": 0.6, "−0.3 to 0 eV": 0.46, "0 to 0.3 eV": 0.33, "0 to 1.5 eV": 0.73}, "shares_at_the_fermi_level_percent": {"Mn 3d": 43, "V 3d": 23, "Al 3p": 21, "the rest": 14}, "states_at_the_fermi_level_per_eV_per_atom_of_its_element": {"V 3d": 0.46, "Mn 3d": 0.42, "Al 3p": 0.27}}, "ground_state": {"method": "r²SCAN", "program": "our DFT code", "energy_above_hull_meV_per_atom": 15, "magnetic_order": "antiferromagnetic"}, "notes_on_the_results": {"notes": ["Within 1.5 eV of the Fermi level the density of states, per eV and atom and averaged over about 0.1 eV, is highest (1.25) at +1.45 eV. Within 1.5 eV of the Fermi level it is lowest (0.32) at +0.35 eV."]}, "run_times": {"this_property": ["Our DFT code, r²SCAN single point with density of states (18 atoms, 300 k-points, 1,620-point k-mesh for the density of states, spin-polarised): 68 s on 16 vCPUs (AMD EPYC)."]}}